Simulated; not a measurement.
{"formula": "Ba4BiScTi4O15", "space_group": "Cmmm", "property": "band gap", "method": {"name": "HSE06, without phonons or spin–orbit coupling, but for the values that name the coupling", "program": "dft", "known_error": "In our tests on 25 oxides of early transition metals to which it gave 2 to 4 eV, HSE06 missed the measured gap, mostly an edge of absorption, by 0.4 eV on average, and was usually too wide."}, "notes": ["Whether the gap is direct is left open, since the calculated cell is nearly 5 copies of a smaller one, whose bands it folds together.", "The change that spin–orbit coupling makes to the gap is from HSE06 made self-consistent with it."], "values": {"band_gap_eV": 3.45, "gap_type": null, "least_direct_gap_eV": null, "band_gap_with_spin_orbit_eV": 2.73}, "structure": {"cell": {"a": 5.685, "b": 28.191, "c": 4.002}, "sites": [["Ba", "4i", 0, 0.2001, 0], ["Ba", "4i", 0, 0.3998, 0], ["Bi", "2a", 0, 0, 0], ["Sc", "2c", 0.5, 0, 0.5], ["Ti", "4j", 0, 0.0996, 0.5], ["Ti", "4j", 0, 0.3, 0.5], ["O", "2b", 0.5, 0, 0], ["O", "4f", 0.25, 0.25, 0.5], ["O", "4i", 0, 0.0979, 0], ["O", "4i", 0, 0.2999, 0], ["O", "8q", 0.2292, 0.0499, 0.5], ["O", "8q", 0.2476, 0.35, 0.5]], "relaxed_in": "r²SCAN", "starting_structure": "a calculated one from the Alexandria database"}, "ground_state": {"method": "r²SCAN", "program": "dft", "energy_above_hull_meV_per_atom": 55, "band_gap_eV": 2.4, "band_gap_with_spin_orbit_eV": 1.94, "magnetic_order": "none"}, "run_times": {"this_property": ["HSE06 single point with band energies, 2 runs (25 atoms): 21 s (12 k-points, bands at 3 k-points) and 28 s (30 k-points, bands at 6 k-points) on 16 vCPUs (AMD EPYC).", "HSE06+SOC single point with band energies (25 atoms, 12 k-points, bands at 3 k-points): 54 s on 32 vCPUs (AMD EPYC).", "Together these used 42 vCPU-minutes."]}}